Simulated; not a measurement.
{"material": "amorphous Ga₀.₉Zr₀.₁O₁.₅₅ on GaN", "family": "amorphous insulators on GaN and silicon carbide", "design": {"channel": "GaN", "host": "Ga", "guest": "Zr", "share": 0.1, "nitrogen": 0}, "what": "one periodic stack of amorphous Ga₀.₉Zr₀.₁O₁.₅₅ and GaN(0001), with two interfaces", "formula": "Ga164Zr5H18N120O85", "method": "Quenched from the melt with the learned potential PET-MAD, and partly relaxed in r²SCAN with the channel's inner planes held. The barriers use this stack's line-up, HSE06 edges for the channel, and dielectric-dependent PBE0 edges for the vibrating glass. The channel is two mirrored halves, whose backs are capped with hydrogen and face each other across a gap.", "check_against_measurements": {"summary": "Barriers for holes were compared with 18 photoemission values from three groups, mostly of simple oxides on GaN. A change of insulator within one group's values was 0.63 eV off, against 1.03 eV for predicting no change, but among the metal oxides alone it was hardly better than predicting no change. Barriers for electrons failed the same check (1.6 eV off, no better than no change), and oxynitrides, the interface's own dipole and the other properties are unchecked.", "properties": {"barrier for holes": {"bar": "missed, with an error in a change of 0.63 eV, where 0.5 was allowed and predicting no change gives 1.03", "least_change_taken_as_resolved": "0.65 eV"}}, "failed": {"barrier for electrons": "an error in a change of 1.63 eV, against a bar of 0.50 and 1.60 for predicting no change"}}, "known_limit": "Against 12 measured cases on GaN and SiC, ten of this method's conduction edges were within about 0.8 eV, as often high as low. MgO's was about 3 eV too low, and that of an oxide of Al and Ti 1.5 eV too high. So a change in the barrier for electrons between insulators was no better than predicting none.", "caveats": ["By our own rule, a cell is partly crystallised if its cations' strongest Bragg peak is over half a perfect crystal's. Glassy ones have 0.15 to 0.4 of it, and some lie between.", "The hybrid's gaps of these glasses can miss those of real films by about 2 eV either way. Silica's is 9.9 eV against a measured 8.9 (Afanas'ev and Stesmans, 2000), and MgO's barriers on GaN are 2.3 eV for holes and 0.1 for electrons, against a measured 1.2 and 2.8 (Supardan and colleagues, 2019)."], "against_photoemission": "This very pair wasn't compared. In the check's Ga₂O₃ on GaN, the insulator's conduction edge over the channel's valence edge is 0.38 eV below one group's measured value, and the barrier for holes is within 0.1 eV of one group's measured value. This design may miss by another amount.", "quench_ps": 13.8, "partly_crystallised": false, "strongest_bragg_peak_of_the_cations": 0.207, "barriers_ev": {"electrons": 0.175, "holes": 1.593}, "r2scan_gap_at_one_k_point_ev": 2.084, "largest_force_left_ev_angstrom": 0.11, "structure_from_learned_potential": {"lattice_angstrom": [[9.567, 5.524, 0.0], [-9.567, 5.524, 0.0], [0.0, 0.0, 46.321]], "sites_fractional": [["Ga", 0.0013, 0.4956, 0.6059], ["Ga", 0.1676, 0.8306, 0.6055], ["Ga", 0.9983, 0.9969, 0.6056], ["Ga", 0.1685, 0.3339, 0.6063], ["Ga", 0.3341, 0.6655, 0.6075], ["Ga", 0.3329, 0.1632, 0.6049], ["Ga", 0.4975, 0.4932, 0.6048], ["Ga", 0.6673, 0.8273, 0.6066], ["Ga", 0.5058, 0.9967, 0.6064], ["Ga", 0.6661, 0.3297, 0.6056], ["Ga", 0.8335, 0.6641, 0.6052], ["Ga", 0.8366, 0.1696, 0.6054], ["N", 0.1673, 0.6648, 0.5921], ["N", 0.3366, 0.9963, 0.5928], ["N", 0.1662, 0.164, 0.5921], ["N", 0.3357, 0.5007, 0.592], ["N", 0.5036, 0.8307, 0.5919], ["N", 0.499, 0.3279, 0.5914], ["N", 0.6659, 0.6616, 0.5918], ["N", 0.8322, 0.9985, 0.5931], ["N", 0.6685, 0.1653, 0.5917], ["N", 0.8327, 0.4959, 0.5921], ["N", 0.0007, 0.832, 0.5914], ["N", 0.0014, 0.3319, 0.5911], ["Ga", 0.1671, 0.6663, 0.5501], ["Ga", 0.3341, 0.9993, 0.5501], ["Ga", 0.1665, 0.1667, 0.5499], ["Ga", 0.3336, 0.5007, 0.5501], ["Ga", 0.5004, 0.8327, 0.5502], ["Ga", 0.5001, 0.3327, 0.5495], ["Ga", 0.6665, 0.6662, 0.5498], ["Ga", 0.8328, 0.9998, 0.5502], ["Ga", 0.6669, 0.1664, 0.5498], ["Ga", 0.8334, 0.4993, 0.55], ["Ga", 0.0002, 0.8332, 0.5496], ["Ga", 0.0003, 0.3334, 0.5496], ["N", 0.0, 0.5, 0.5358], ["N", 0.1667, 0.8333, 0.5358], ["N", 0.0, 0.0, 0.5358], ["N", 0.1667, 0.3333, 0.5358], ["N", 0.3333, 0.6667, 0.5358], ["N", 0.3333, 0.1667, 0.5358], ["N", 0.5, 0.5, 0.5358], ["N", 0.6667, 0.8333, 0.5358], ["N", 0.5, 0.0, 0.5358], ["N", 0.6667, 0.3333, 0.5358], ["N", 0.8333, 0.6667, 0.5358], ["N", 0.8333, 0.1667, 0.5358], ["Ga", 0.0, 0.5, 0.4936], ["Ga", 0.1667, 0.8333, 0.4936], ["Ga", 0.0, 0.0, 0.4936], ["Ga", 0.1667, 0.3333, 0.4936], ["Ga", 0.3333, 0.6667, 0.4936], ["Ga", 0.3333, 0.1667, 0.4936], ["Ga", 0.5, 0.5, 0.4936], ["Ga", 0.6667, 0.8333, 0.4936], ["Ga", 0.5, 0.0, 0.4936], ["Ga", 0.6667, 0.3333, 0.4936], ["Ga", 0.8333, 0.6667, 0.4936], ["Ga", 0.8333, 0.1667, 0.4936], ["N", 0.1667, 0.6667, 0.4798], ["N", 0.3333, 1.0, 0.4798], ["N", 0.1667, 0.1667, 0.4798], ["N", 0.3333, 0.5, 0.4798], ["N", 0.5, 0.8333, 0.4798], ["N", 0.5, 0.3333, 0.4798], ["N", 0.6667, 0.6667, 0.4798], ["N", 0.8333, 1.0, 0.4798], ["N", 0.6667, 0.1667, 0.4798], ["N", 0.8333, 0.5, 0.4798], ["N", 0.0, 0.8333, 0.4798], ["N", 1.0, 0.3333, 0.4798], ["Ga", 0.1667, 0.6667, 0.4375], ["Ga", 0.3333, 1.0, 0.4375], ["Ga", 0.1667, 0.1667, 0.4375], ["Ga", 0.3333, 0.5, 0.4375], ["Ga", 0.5, 0.8333, 0.4375], ["Ga", 0.5, 0.3333, 0.4375], ["Ga", 0.6667, 0.6667, 0.4375], ["Ga", 0.8333, 1.0, 0.4375], ["Ga", 0.6667, 0.1667, 0.4375], ["Ga", 0.8333, 0.5, 0.4375], ["Ga", 0.0, 0.8333, 0.4375], ["Ga", 1.0, 0.3333, 0.4375], ["N", 0.0, 0.5, 0.4237], ["N", 0.1667, 0.8333, 0.4237], ["N", 0.0, 0.0, 0.4237], ["N", 0.1667, 0.3333, 0.4237], ["N", 0.3333, 0.6667, 0.4237], ["N", 0.3333, 0.1667, 0.4237], ["N", 0.5, 0.5, 0.4237], ["N", 0.6667, 0.8333, 0.4237], ["N", 0.5, 0.0, 0.4237], ["N", 0.6667, 0.3333, 0.4237], ["N", 0.8333, 0.6667, 0.4237], ["N", 0.8333, 0.1667, 0.4237], ["Ga", 0.0, 0.5, 0.3814], ["Ga", 0.1667, 0.8333, 0.3814], ["Ga", 0.0, 0.0, 0.3814], ["Ga", 0.1667, 0.3333, 0.3814], ["Ga", 0.3333, 0.6667, 0.3814], ["Ga", 0.3333, 0.1667, 0.3814], ["Ga", 0.5, 0.5, 0.3814], ["Ga", 0.6667, 0.8333, 0.3814], ["Ga", 0.5, 0.0, 0.3814], ["Ga", 0.6667, 0.3333, 0.3814], ["Ga", 0.8333, 0.6667, 0.3814], ["Ga", 0.8333, 0.1667, 0.3814], ["N", 0.1667, 0.6667, 0.3676], ["N", 0.3333, 1.0, 0.3676], ["N", 0.1667, 0.1667, 0.3676], ["N", 0.3333, 0.5, 0.3676], ["N", 0.5, 0.8333, 0.3676], ["N", 0.5, 0.3333, 0.3676], ["N", 0.6667, 0.6667, 0.3676], ["N", 0.8333, 1.0, 0.3676], ["N", 0.6667, 0.1667, 0.3676], ["N", 0.8333, 0.5, 0.3676], ["N", 0.0, 0.8333, 0.3676], ["N", 1.0, 0.3333, 0.3676], ["H", 0.3333, 1.0, 0.3456], ["H", 0.1667, 0.1667, 0.3456], ["H", 0.3333, 0.5, 0.3456], ["H", 0.5, 0.8333, 0.3456], ["H", 0.6667, 0.6667, 0.3456], ["H", 0.6667, 0.1667, 0.3456], ["H", 0.8333, 0.5, 0.3456], ["H", 0.0, 0.8333, 0.3456], ["H", 1.0, 0.3333, 0.3456], ["Ga", 0.9986, 0.501, 0.0013], ["Ga", 0.17, 0.8364, 0.9967], ["Ga", 0.011, 0.0036, 0.9988], ["Ga", 0.1661, 0.3348, 0.0034], ["Ga", 0.3352, 0.6653, 0.0011], ["Ga", 0.3439, 0.1696, 0.9996], ["Ga", 0.4967, 0.4983, 0.9992], ["Ga", 0.6691, 0.834, 0.9992], ["Ga", 0.5021, 0.9994, 0.0018], ["Ga", 0.667, 0.3311, 0.001], ["Ga", 0.8309, 0.6661, 0.0002], ["Ga", 0.8385, 0.1674, 0.9988], ["N", 0.1682, 0.6693, 0.0126], ["N", 0.3354, 0.9998, 0.0141], ["N", 0.1744, 0.1686, 0.0135], ["N", 0.3345, 0.501, 0.0156], ["N", 0.5038, 0.8332, 0.014], ["N", 0.5037, 0.3359, 0.0141], ["N", 0.6648, 0.6671, 0.0132], ["N", 0.8389, 0.9994, 0.0122], ["N", 0.6715, 0.1659, 0.0138], ["N", 0.8316, 0.5008, 0.0143], ["N", 0.0007, 0.8326, 0.0126], ["N", 0.9971, 0.3336, 0.0152], ["Ga", 0.167, 0.6678, 0.0554], ["Ga", 0.3329, 0.9996, 0.0558], ["Ga", 0.1679, 0.1664, 0.0559], ["Ga", 0.3342, 0.5006, 0.0567], ["Ga", 0.5009, 0.8332, 0.0561], ["Ga", 0.5001, 0.3338, 0.056], ["Ga", 0.6662, 0.6666, 0.0556], ["Ga", 0.8344, 0.0, 0.0552], ["Ga", 0.668, 0.1668, 0.056], ["Ga", 0.833, 0.5002, 0.0562], ["Ga", 0.0005, 0.8333, 0.0552], ["Ga", 0.9989, 0.3331, 0.0566], ["N", 0.0, 0.5, 0.0699], ["N", 0.1667, 0.8333, 0.0699], ["N", 0.0, 0.0, 0.0699], ["N", 0.1667, 0.3333, 0.0699], ["N", 0.3333, 0.6667, 0.0699], ["N", 0.3333, 0.1667, 0.0699], ["N", 0.5, 0.5, 0.0699], ["N", 0.6667, 0.8333, 0.0699], ["N", 0.5, 0.0, 0.0699], ["N", 0.6667, 0.3333, 0.0699], ["N", 0.8333, 0.6667, 0.0699], ["N", 0.8333, 0.1667, 0.0699], ["Ga", 0.0, 0.5, 0.1121], ["Ga", 0.1667, 0.8333, 0.1121], ["Ga", 0.0, 0.0, 0.1121], ["Ga", 0.1667, 0.3333, 0.1121], ["Ga", 0.3333, 0.6667, 0.1121], ["Ga", 0.3333, 0.1667, 0.1121], ["Ga", 0.5, 0.5, 0.1121], ["Ga", 0.6667, 0.8333, 0.1121], ["Ga", 0.5, 0.0, 0.1121], ["Ga", 0.6667, 0.3333, 0.1121], ["Ga", 0.8333, 0.6667, 0.1121], ["Ga", 0.8333, 0.1667, 0.1121], ["N", 0.1667, 0.6667, 0.126], ["N", 0.3333, 1.0, 0.126], ["N", 0.1667, 0.1667, 0.126], ["N", 0.3333, 0.5, 0.126], ["N", 0.5, 0.8333, 0.126], ["N", 0.5, 0.3333, 0.126], ["N", 0.6667, 0.6667, 0.126], ["N", 0.8333, 1.0, 0.126], ["N", 0.6667, 0.1667, 0.126], ["N", 0.8333, 0.5, 0.126], ["N", 0.0, 0.8333, 0.126], ["N", 1.0, 0.3333, 0.126], ["Ga", 0.1667, 0.6667, 0.1682], ["Ga", 0.3333, 1.0, 0.1682], ["Ga", 0.1667, 0.1667, 0.1682], ["Ga", 0.3333, 0.5, 0.1682], ["Ga", 0.5, 0.8333, 0.1682], ["Ga", 0.5, 0.3333, 0.1682], ["Ga", 0.6667, 0.6667, 0.1682], ["Ga", 0.8333, 1.0, 0.1682], ["Ga", 0.6667, 0.1667, 0.1682], ["Ga", 0.8333, 0.5, 0.1682], ["Ga", 0.0, 0.8333, 0.1682], ["Ga", 1.0, 0.3333, 0.1682], ["N", 0.0, 0.5, 0.182], ["N", 0.1667, 0.8333, 0.182], ["N", 0.0, 0.0, 0.182], ["N", 0.1667, 0.3333, 0.182], ["N", 0.3333, 0.6667, 0.182], ["N", 0.3333, 0.1667, 0.182], ["N", 0.5, 0.5, 0.182], ["N", 0.6667, 0.8333, 0.182], ["N", 0.5, 0.0, 0.182], ["N", 0.6667, 0.3333, 0.182], ["N", 0.8333, 0.6667, 0.182], ["N", 0.8333, 0.1667, 0.182], ["Ga", 0.0, 0.5, 0.2243], ["Ga", 0.1667, 0.8333, 0.2243], ["Ga", 0.0, 0.0, 0.2243], ["Ga", 0.1667, 0.3333, 0.2243], ["Ga", 0.3333, 0.6667, 0.2243], ["Ga", 0.3333, 0.1667, 0.2243], ["Ga", 0.5, 0.5, 0.2243], ["Ga", 0.6667, 0.8333, 0.2243], ["Ga", 0.5, 0.0, 0.2243], ["Ga", 0.6667, 0.3333, 0.2243], ["Ga", 0.8333, 0.6667, 0.2243], ["Ga", 0.8333, 0.1667, 0.2243], ["N", 0.1667, 0.6667, 0.2381], ["N", 0.3333, 1.0, 0.2381], ["N", 0.1667, 0.1667, 0.2381], ["N", 0.3333, 0.5, 0.2381], ["N", 0.5, 0.8333, 0.2381], ["N", 0.5, 0.3333, 0.2381], ["N", 0.6667, 0.6667, 0.2381], ["N", 0.8333, 1.0, 0.2381], ["N", 0.6667, 0.1667, 0.2381], ["N", 0.8333, 0.5, 0.2381], ["N", 0.0, 0.8333, 0.2381], ["N", 1.0, 0.3333, 0.2381], ["H", 0.3333, 1.0, 0.2601], ["H", 0.1667, 0.1667, 0.2601], ["H", 0.3333, 0.5, 0.2601], ["H", 0.5, 0.8333, 0.2601], ["H", 0.6667, 0.6667, 0.2601], ["H", 0.6667, 0.1667, 0.2601], ["H", 0.8333, 0.5, 0.2601], ["H", 0.0, 0.8333, 0.2601], ["H", 1.0, 0.3333, 0.2601], ["Zr", 0.2712, 0.8298, 0.8876], ["Ga", 0.0802, 0.2738, 0.7237], ["O", 0.1093, 0.8992, 0.8672], ["Zr", 0.5061, 0.8296, 0.6725], ["O", 0.4427, 0.9052, 0.7048], ["O", 0.8979, 0.18, 0.7434], ["Ga", 0.7868, 0.1953, 0.8961], ["Ga", 0.4049, 0.5411, 0.7175], ["O", 0.3013, 0.6362, 0.7251], ["O", 0.4739, 0.4915, 0.9603], ["O", 0.2475, 0.6753, 0.8552], ["O", 0.9317, 0.4773, 0.8527], ["O", 0.1459, 0.8351, 0.6461], ["O", 0.5139, 0.4738, 0.6446], ["Ga", 0.1139, 0.4973, 0.8432], ["O", 0.3628, 0.6722, 0.9612], ["Ga", 0.6973, 0.7611, 0.7564], ["Ga", 0.4955, 0.8361, 0.9433], ["O", 0.1604, 0.3714, 0.9655], ["O", 0.0607, 0.3249, 0.8634], ["O", 0.7966, 0.6434, 0.7491], ["Ga", 0.3256, 0.4968, 0.9449], ["Ga", 0.1098, 0.5799, 0.717], ["O", 0.0289, 0.5741, 0.7527], ["O", 0.7944, 0.6341, 0.9604], ["O", 0.0031, 0.6522, 0.6984], ["O", 0.7516, 0.1257, 0.8578], ["O", 0.2249, 0.2054, 0.9041], ["O", 0.9625, 0.485, 0.9618], ["O", 0.6162, 0.8634, 0.7441], ["O", 0.6882, 0.1962, 0.7026], ["O", 0.3139, 0.1732, 0.843], ["O", 0.4209, 0.3767, 0.7968], ["O", 0.0033, 0.9943, 0.646], ["Ga", 0.1224, 0.2855, 0.8961], ["O", 0.9025, 0.3748, 0.9111], ["Ga", 0.6839, 0.1704, 0.6636], ["O", 0.6382, 0.2966, 0.6457], ["O", 0.0877, 0.6859, 0.9017], ["O", 0.8793, 0.913, 0.7569], ["Ga", 0.6301, 0.5493, 0.8803], ["O", 0.5283, 0.5724, 0.7502], ["Ga", 0.2902, 0.1907, 0.7198], ["O", 0.3583, 0.7135, 0.6453], ["Ga", 0.7221, 0.0633, 0.7253], ["O", 0.6723, 0.8412, 0.9565], ["O", 0.1147, 0.1348, 0.7433], ["Zr", 0.1369, 0.0072, 0.83], ["Ga", 0.5578, 0.2037, 0.7284], ["O", 0.6623, 0.3153, 0.9607], ["O", 0.7186, 0.9779, 0.6896], ["O", 0.5246, 0.3551, 0.869], ["O", 0.8872, 0.8412, 0.6999], ["O", 0.0476, 0.0331, 0.9582], ["Ga", 0.5785, 0.4569, 0.77], ["O", 0.3707, 0.1228, 0.7473], ["O", 0.3585, 0.6163, 0.8036], ["Ga", 0.4328, 0.818, 0.7388], ["Ga", 0.2096, 0.0251, 0.9412], ["Ga", 0.5325, 0.7134, 0.8196], ["O", 0.0033, 0.5057, 0.6456], ["O", 0.1741, 0.025, 0.6996], ["Ga", 0.7095, 0.706, 0.9358], ["O", 0.1887, 0.4505, 0.9163], ["O", 0.6836, 0.7412, 0.7971], ["Ga", 0.3579, 0.1922, 0.8832], ["Ga", 0.5036, 0.312, 0.8278], ["O", 0.6145, 0.0989, 0.7535], ["Ga", 0.2714, 0.9555, 0.7643], ["Ga", 0.4962, 0.3153, 0.6632], ["Ga", 0.6494, 0.6353, 0.6641], ["O", 0.3833, 0.9481, 0.851], ["O", 0.0938, 0.8556, 0.7491], ["Ga", 0.8783, 0.5137, 0.8177], ["O", 0.3444, 0.8397, 0.7702], ["Ga", 0.9665, 0.6936, 0.7671], ["O", 0.5529, 0.0054, 0.6454], ["Ga", 0.0521, 0.4575, 0.7796], ["Ga", 0.7463, 0.6634, 0.8245], ["Ga", 0.0141, 0.367, 0.9425], ["Ga", 0.9384, 0.087, 0.7722], ["Ga", 0.5733, 0.0447, 0.8408], ["O", 0.3303, 0.1585, 0.6455], ["O", 0.105, 0.6027, 0.808], ["O", 0.002, 0.1621, 0.6891], ["O", 0.5751, 0.6194, 0.9093], ["Ga", 0.9303, 0.8583, 0.8792], ["O", 0.9495, 0.9964, 0.8527], ["O", 0.5756, 0.6167, 0.8457], ["O", 0.5213, 0.6613, 0.6901], ["O", 0.3294, 0.0425, 0.9083], ["Ga", 0.281, 0.4278, 0.7922], ["O", 0.2196, 0.9222, 0.8039], ["Ga", 0.8764, 0.9805, 0.6753], ["O", 0.7711, 0.5211, 0.907], ["O", 0.1628, 0.4008, 0.7604], ["Zr", 0.9403, 0.1609, 0.8337], ["O", 0.1747, 0.8619, 0.9581], ["O", 0.818, 0.1166, 0.7995], ["O", 0.2837, 0.3551, 0.7138], ["O", 0.0556, 0.1034, 0.8044], ["O", 0.5267, 0.8765, 0.8214], ["O", 0.5181, 0.9965, 0.9617], ["O", 0.8495, 0.2042, 0.6457], ["O", 0.8172, 0.6813, 0.8628], ["Ga", 0.0214, 0.9525, 0.7278], ["Zr", 0.3055, 0.7879, 0.8159], ["Ga", 0.9299, 0.5374, 0.8898], ["O", 0.8375, 0.6634, 0.6451], ["Ga", 0.5247, 0.1474, 0.9406], ["O", 0.9313, 0.1494, 0.9066], ["O", 0.6801, 0.8068, 0.6468], ["O", 0.636, 0.3386, 0.7589], ["O", 0.1091, 0.3702, 0.8136], ["O", 0.6136, 0.1472, 0.9078], ["Ga", 0.6975, 0.2216, 0.7835], ["Ga", 0.8016, 0.4774, 0.9439], ["Ga", 0.8356, 0.6511, 0.7093], ["O", 0.921, 0.6953, 0.8061], ["O", 0.6793, 0.5324, 0.6915], ["O", 0.8669, 0.3775, 0.7932], ["O", 0.1733, 0.361, 0.6442], ["O", 0.681, 0.4714, 0.8137], ["O", 0.5786, 0.1873, 0.8168], ["O", 0.0542, 0.4088, 0.7018], ["Ga", 0.0237, 0.3187, 0.6655], ["O", 0.4648, 0.2554, 0.7006], ["O", 0.373, 0.161, 0.9597], ["Ga", 0.9948, 0.6571, 0.6582], ["Ga", 0.1685, 0.0053, 0.6609], ["Ga", 0.9015, 0.0325, 0.9377], ["O", 0.4224, 0.8274, 0.9087], ["O", 0.8771, 0.1722, 0.9592], ["O", 0.8614, 0.8655, 0.9156]]}, "structure_after_r2scan": {"lattice_angstrom": [[9.567, 5.524, 0.0], [-9.567, 5.524, 0.0], [0.0, 0.0, 46.321]], "sites_fractional": [["Ga", 0.0012, 0.498, 0.6059], ["Ga", 0.1669, 0.8322, 0.6055], ["Ga", 0.9976, 0.9981, 0.6054], ["Ga", 0.1677, 0.335, 0.6064], ["Ga", 0.3339, 0.6674, 0.6073], ["Ga", 0.3326, 0.165, 0.6053], ["Ga", 0.4968, 0.4941, 0.6045], ["Ga", 0.6671, 0.8289, 0.6066], ["Ga", 0.5055, 0.9981, 0.6064], ["Ga", 0.6653, 0.3306, 0.6059], ["Ga", 0.8326, 0.6651, 0.6052], ["Ga", 0.8362, 0.1713, 0.6055], ["N", 0.1675, 0.667, 0.5921], ["N", 0.3365, 0.9982, 0.5931], ["N", 0.1659, 0.1653, 0.5922], ["N", 0.3347, 0.5017, 0.5921], ["N", 0.5037, 0.8326, 0.592], ["N", 0.4988, 0.3288, 0.5914], ["N", 0.6654, 0.6632, 0.5918], ["N", 0.8317, 0.0001, 0.5931], ["N", 0.6681, 0.1666, 0.5918], ["N", 0.8316, 0.4969, 0.5922], ["N", 0.9999, 0.8329, 0.5914], ["N", 0.001, 0.3337, 0.5912], ["Ga", 0.1671, 0.6666, 0.5501], ["Ga", 0.3341, 0.9996, 0.5502], ["Ga", 0.1665, 0.1669, 0.55], ["Ga", 0.3333, 0.5007, 0.5501], ["Ga", 0.5004, 0.833, 0.5502], ["Ga", 0.5001, 0.3327, 0.5495], ["Ga", 0.6666, 0.6665, 0.5497], ["Ga", 0.8328, 0.0, 0.5502], ["Ga", 0.6668, 0.1667, 0.5498], ["Ga", 0.8332, 0.4994, 0.55], ["Ga", 0.0001, 0.8333, 0.5496], ["Ga", 0.0003, 0.3337, 0.5496], ["N", 0.0, 0.5, 0.5358], ["N", 0.1667, 0.8333, 0.5358], ["N", 0.0, 0.0, 0.5358], ["N", 0.1667, 0.3333, 0.5358], ["N", 0.3333, 0.6667, 0.5358], ["N", 0.3333, 0.1667, 0.5358], ["N", 0.5, 0.5, 0.5358], ["N", 0.6667, 0.8333, 0.5358], ["N", 0.5, 0.0, 0.5358], ["N", 0.6667, 0.3333, 0.5358], ["N", 0.8333, 0.6667, 0.5358], ["N", 0.8333, 0.1667, 0.5358], ["Ga", 0.0, 0.5, 0.4936], ["Ga", 0.1667, 0.8333, 0.4936], ["Ga", 0.0, 0.0, 0.4936], ["Ga", 0.1667, 0.3333, 0.4936], ["Ga", 0.3333, 0.6667, 0.4936], ["Ga", 0.3333, 0.1667, 0.4936], ["Ga", 0.5, 0.5, 0.4936], ["Ga", 0.6667, 0.8333, 0.4936], ["Ga", 0.5, 0.0, 0.4936], ["Ga", 0.6667, 0.3333, 0.4936], ["Ga", 0.8333, 0.6667, 0.4936], ["Ga", 0.8333, 0.1667, 0.4936], ["N", 0.1667, 0.6667, 0.4798], ["N", 0.3333, 1.0, 0.4798], ["N", 0.1667, 0.1667, 0.4798], ["N", 0.3333, 0.5, 0.4798], ["N", 0.5, 0.8333, 0.4798], ["N", 0.5, 0.3333, 0.4798], ["N", 0.6667, 0.6667, 0.4798], ["N", 0.8333, 1.0, 0.4798], ["N", 0.6667, 0.1667, 0.4798], ["N", 0.8333, 0.5, 0.4798], ["N", 0.0, 0.8333, 0.4798], ["N", 1.0, 0.3333, 0.4798], ["Ga", 0.1667, 0.6667, 0.4375], ["Ga", 0.3333, 1.0, 0.4375], ["Ga", 0.1667, 0.1667, 0.4375], ["Ga", 0.3333, 0.5, 0.4375], ["Ga", 0.5, 0.8333, 0.4375], ["Ga", 0.5, 0.3333, 0.4375], ["Ga", 0.6667, 0.6667, 0.4375], ["Ga", 0.8333, 1.0, 0.4375], ["Ga", 0.6667, 0.1667, 0.4375], ["Ga", 0.8333, 0.5, 0.4375], ["Ga", 0.0, 0.8333, 0.4375], ["Ga", 1.0, 0.3333, 0.4375], ["N", 0.0, 0.5, 0.4237], ["N", 0.1667, 0.8333, 0.4237], ["N", 0.0, 0.0, 0.4237], ["N", 0.1667, 0.3333, 0.4237], ["N", 0.3333, 0.6667, 0.4237], ["N", 0.3333, 0.1667, 0.4237], ["N", 0.5, 0.5, 0.4237], ["N", 0.6667, 0.8333, 0.4237], ["N", 0.5, 0.0, 0.4237], ["N", 0.6667, 0.3333, 0.4237], ["N", 0.8333, 0.6667, 0.4237], ["N", 0.8333, 0.1667, 0.4237], ["Ga", 0.0, 0.5, 0.3814], ["Ga", 0.1667, 0.8333, 0.3814], ["Ga", 0.0, 0.0, 0.3814], ["Ga", 0.1667, 0.3333, 0.3814], ["Ga", 0.3333, 0.6667, 0.3814], ["Ga", 0.3333, 0.1667, 0.3814], ["Ga", 0.5, 0.5, 0.3814], ["Ga", 0.6667, 0.8333, 0.3814], ["Ga", 0.5, 0.0, 0.3814], ["Ga", 0.6667, 0.3333, 0.3814], ["Ga", 0.8333, 0.6667, 0.3814], ["Ga", 0.8333, 0.1667, 0.3814], ["N", 0.1667, 0.6667, 0.3676], ["N", 0.3333, 1.0, 0.3676], ["N", 0.1667, 0.1667, 0.3676], ["N", 0.3333, 0.5, 0.3676], ["N", 0.5, 0.8333, 0.3676], ["N", 0.5, 0.3333, 0.3676], ["N", 0.6667, 0.6667, 0.3676], ["N", 0.8333, 1.0, 0.3676], ["N", 0.6667, 0.1667, 0.3676], ["N", 0.8333, 0.5, 0.3676], ["N", 0.0, 0.8333, 0.3676], ["N", 1.0, 0.3333, 0.3676], ["H", 0.3333, 1.0, 0.3456], ["H", 0.1667, 0.1667, 0.3456], ["H", 0.3333, 0.5, 0.3456], ["H", 0.5, 0.8333, 0.3456], ["H", 0.6667, 0.6667, 0.3456], ["H", 0.6667, 0.1667, 0.3456], ["H", 0.8333, 0.5, 0.3456], ["H", 0.0, 0.8333, 0.3456], ["H", 1.0, 0.3333, 0.3456], ["Ga", 0.9961, 0.5008, 0.001], ["Ga", 0.1674, 0.839, 0.9959], ["Ga", 0.0068, 0.0035, 0.9987], ["Ga", 0.1645, 0.3356, 0.0037], ["Ga", 0.3322, 0.6652, 0.0006], ["Ga", 0.3402, 0.1698, 0.9993], ["Ga", 0.4968, 0.5008, 0.9997], ["Ga", 0.6668, 0.8353, 0.9996], ["Ga", 0.4992, 0.9997, 0.0016], ["Ga", 0.6634, 0.3295, 0.0007], ["Ga", 0.8289, 0.666, 0.0004], ["Ga", 0.8367, 0.1678, 0.9987], ["N", 0.1658, 0.6704, 0.012], ["N", 0.3333, 0.0007, 0.0139], ["N", 0.1713, 0.1687, 0.0134], ["N", 0.3338, 0.5023, 0.0155], ["N", 0.5009, 0.8333, 0.0138], ["N", 0.5012, 0.3365, 0.0139], ["N", 0.6643, 0.6693, 0.0136], ["N", 0.8363, 0.0, 0.0125], ["N", 0.6692, 0.1656, 0.0137], ["N", 0.8289, 0.4998, 0.0142], ["N", 0.9985, 0.833, 0.0126], ["N", 0.9952, 0.334, 0.0152], ["Ga", 0.1667, 0.6681, 0.0551], ["Ga", 0.3325, 0.9997, 0.0557], ["Ga", 0.1676, 0.1664, 0.0559], ["Ga", 0.3341, 0.5009, 0.0568], ["Ga", 0.5004, 0.8332, 0.0561], ["Ga", 0.4998, 0.3337, 0.0559], ["Ga", 0.6662, 0.667, 0.0558], ["Ga", 0.834, 0.0001, 0.0554], ["Ga", 0.6676, 0.1667, 0.0559], ["Ga", 0.8325, 0.4999, 0.0562], ["Ga", 0.0004, 0.8334, 0.0551], ["Ga", 0.9985, 0.3333, 0.0566], ["N", 0.0, 0.5, 0.0699], ["N", 0.1667, 0.8333, 0.0699], ["N", 0.0, 0.0, 0.0699], ["N", 0.1667, 0.3333, 0.0699], ["N", 0.3333, 0.6667, 0.0699], ["N", 0.3333, 0.1667, 0.0699], ["N", 0.5, 0.5, 0.0699], ["N", 0.6667, 0.8333, 0.0699], ["N", 0.5, 0.0, 0.0699], ["N", 0.6667, 0.3333, 0.0699], ["N", 0.8333, 0.6667, 0.0699], ["N", 0.8333, 0.1667, 0.0699], ["Ga", 0.0, 0.5, 0.1121], ["Ga", 0.1667, 0.8333, 0.1121], ["Ga", 0.0, 0.0, 0.1121], ["Ga", 0.1667, 0.3333, 0.1121], ["Ga", 0.3333, 0.6667, 0.1121], ["Ga", 0.3333, 0.1667, 0.1121], ["Ga", 0.5, 0.5, 0.1121], ["Ga", 0.6667, 0.8333, 0.1121], ["Ga", 0.5, 0.0, 0.1121], ["Ga", 0.6667, 0.3333, 0.1121], ["Ga", 0.8333, 0.6667, 0.1121], ["Ga", 0.8333, 0.1667, 0.1121], ["N", 0.1667, 0.6667, 0.126], ["N", 0.3333, 1.0, 0.126], ["N", 0.1667, 0.1667, 0.126], ["N", 0.3333, 0.5, 0.126], ["N", 0.5, 0.8333, 0.126], ["N", 0.5, 0.3333, 0.126], ["N", 0.6667, 0.6667, 0.126], ["N", 0.8333, 1.0, 0.126], ["N", 0.6667, 0.1667, 0.126], ["N", 0.8333, 0.5, 0.126], ["N", 0.0, 0.8333, 0.126], ["N", 1.0, 0.3333, 0.126], ["Ga", 0.1667, 0.6667, 0.1682], ["Ga", 0.3333, 1.0, 0.1682], ["Ga", 0.1667, 0.1667, 0.1682], ["Ga", 0.3333, 0.5, 0.1682], ["Ga", 0.5, 0.8333, 0.1682], ["Ga", 0.5, 0.3333, 0.1682], ["Ga", 0.6667, 0.6667, 0.1682], ["Ga", 0.8333, 1.0, 0.1682], ["Ga", 0.6667, 0.1667, 0.1682], ["Ga", 0.8333, 0.5, 0.1682], ["Ga", 0.0, 0.8333, 0.1682], ["Ga", 1.0, 0.3333, 0.1682], ["N", 0.0, 0.5, 0.182], ["N", 0.1667, 0.8333, 0.182], ["N", 0.0, 0.0, 0.182], ["N", 0.1667, 0.3333, 0.182], ["N", 0.3333, 0.6667, 0.182], ["N", 0.3333, 0.1667, 0.182], ["N", 0.5, 0.5, 0.182], ["N", 0.6667, 0.8333, 0.182], ["N", 0.5, 0.0, 0.182], ["N", 0.6667, 0.3333, 0.182], ["N", 0.8333, 0.6667, 0.182], ["N", 0.8333, 0.1667, 0.182], ["Ga", 0.0, 0.5, 0.2243], ["Ga", 0.1667, 0.8333, 0.2243], ["Ga", 0.0, 0.0, 0.2243], ["Ga", 0.1667, 0.3333, 0.2243], ["Ga", 0.3333, 0.6667, 0.2243], ["Ga", 0.3333, 0.1667, 0.2243], ["Ga", 0.5, 0.5, 0.2243], ["Ga", 0.6667, 0.8333, 0.2243], ["Ga", 0.5, 0.0, 0.2243], ["Ga", 0.6667, 0.3333, 0.2243], ["Ga", 0.8333, 0.6667, 0.2243], ["Ga", 0.8333, 0.1667, 0.2243], ["N", 0.1667, 0.6667, 0.2381], ["N", 0.3333, 1.0, 0.2381], ["N", 0.1667, 0.1667, 0.2381], ["N", 0.3333, 0.5, 0.2381], ["N", 0.5, 0.8333, 0.2381], ["N", 0.5, 0.3333, 0.2381], ["N", 0.6667, 0.6667, 0.2381], ["N", 0.8333, 1.0, 0.2381], ["N", 0.6667, 0.1667, 0.2381], ["N", 0.8333, 0.5, 0.2381], ["N", 0.0, 0.8333, 0.2381], ["N", 1.0, 0.3333, 0.2381], ["H", 0.3333, 1.0, 0.2601], ["H", 0.1667, 0.1667, 0.2601], ["H", 0.3333, 0.5, 0.2601], ["H", 0.5, 0.8333, 0.2601], ["H", 0.6667, 0.6667, 0.2601], ["H", 0.6667, 0.1667, 0.2601], ["H", 0.8333, 0.5, 0.2601], ["H", 0.0, 0.8333, 0.2601], ["H", 1.0, 0.3333, 0.2601], ["Zr", 0.2604, 0.8165, 0.888], ["Ga", 0.0675, 0.2617, 0.7244], ["O", 0.1027, 0.8854, 0.8702], ["Zr", 0.5017, 0.8288, 0.6729], ["O", 0.4383, 0.9026, 0.7057], ["O", 0.8888, 0.1652, 0.7442], ["Ga", 0.7795, 0.1813, 0.8958], ["Ga", 0.3897, 0.5317, 0.7163], ["O", 0.2877, 0.6278, 0.7239], ["O", 0.4845, 0.514, 0.9605], ["O", 0.2324, 0.6582, 0.8555], ["O", 0.9226, 0.4579, 0.8537], ["O", 0.1428, 0.8373, 0.6461], ["O", 0.5095, 0.4733, 0.6442], ["Ga", 0.1031, 0.4764, 0.8444], ["O", 0.358, 0.6734, 0.9605], ["Ga", 0.6861, 0.7501, 0.756], ["Ga", 0.4892, 0.8377, 0.9428], ["O", 0.1622, 0.3807, 0.9661], ["O", 0.0634, 0.3049, 0.8636], ["O", 0.783, 0.6313, 0.748], ["Ga", 0.3254, 0.5, 0.9441], ["Ga", 0.0939, 0.5674, 0.7173], ["O", 0.0091, 0.555, 0.7528], ["O", 0.7853, 0.6277, 0.961], ["O", 0.9922, 0.6436, 0.6984], ["O", 0.7404, 0.1099, 0.8575], ["O", 0.2043, 0.1722, 0.9066], ["O", 0.9542, 0.478, 0.9615], ["O", 0.6059, 0.8541, 0.7443], ["O", 0.6799, 0.1909, 0.7033], ["O", 0.3061, 0.1605, 0.8449], ["O", 0.4063, 0.3655, 0.7978], ["O", 0.9979, 0.9926, 0.6458], ["Ga", 0.1072, 0.2612, 0.8981], ["O", 0.9043, 0.3594, 0.9102], ["Ga", 0.68, 0.1689, 0.6642], ["O", 0.6338, 0.2943, 0.646], ["O", 0.0814, 0.6683, 0.9029], ["O", 0.8697, 0.8976, 0.7574], ["Ga", 0.6234, 0.5394, 0.881], ["O", 0.5119, 0.5618, 0.7484], ["Ga", 0.2785, 0.1801, 0.7201], ["O", 0.3574, 0.7122, 0.6451], ["Ga", 0.7128, 0.0553, 0.7266], ["O", 0.6708, 0.8445, 0.9563], ["O", 0.1034, 0.1213, 0.7438], ["Zr", 0.1295, 0.9909, 0.8319], ["Ga", 0.5426, 0.1895, 0.7282], ["O", 0.6519, 0.3093, 0.9604], ["O", 0.7126, 0.9747, 0.6902], ["O", 0.5125, 0.3453, 0.871], ["O", 0.8754, 0.8304, 0.6997], ["O", 0.0336, 0.0284, 0.9583], ["Ga", 0.5523, 0.4466, 0.7699], ["O", 0.3568, 0.1072, 0.7473], ["O", 0.3422, 0.5983, 0.8045], ["Ga", 0.4213, 0.8066, 0.7389], ["Ga", 0.2005, 0.0325, 0.9401], ["Ga", 0.5185, 0.695, 0.8198], ["O", 0.0032, 0.5102, 0.6453], ["O", 0.1638, 0.0155, 0.6997], ["Ga", 0.6846, 0.6874, 0.9377], ["O", 0.1868, 0.4337, 0.9157], ["O", 0.6588, 0.7041, 0.7957], ["Ga", 0.3507, 0.181, 0.8848], ["Ga", 0.4921, 0.2999, 0.8298], ["O", 0.6049, 0.0945, 0.7543], ["Ga", 0.2572, 0.9405, 0.7651], ["Ga", 0.4972, 0.3196, 0.6643], ["Ga", 0.6422, 0.6339, 0.6641], ["O", 0.3694, 0.93, 0.8508], ["O", 0.0814, 0.8396, 0.749], ["Ga", 0.8708, 0.4988, 0.819], ["O", 0.3314, 0.8248, 0.7704], ["Ga", 0.9498, 0.6777, 0.7669], ["O", 0.5506, 0.004, 0.6457], ["Ga", 0.0319, 0.4376, 0.7798], ["Ga", 0.7334, 0.6442, 0.825], ["Ga", 0.0088, 0.3598, 0.9431], ["Ga", 0.9355, 0.0724, 0.7731], ["Ga", 0.5608, 0.0267, 0.8407], ["O", 0.3272, 0.1611, 0.6459], ["O", 0.0878, 0.5836, 0.8083], ["O", 0.9965, 0.1528, 0.6893], ["O", 0.5602, 0.6063, 0.9091], ["Ga", 0.9193, 0.8397, 0.881], ["O", 0.9392, 0.9717, 0.8528], ["O", 0.567, 0.6058, 0.8465], ["O", 0.5122, 0.656, 0.6898], ["O", 0.3356, 0.0392, 0.9097], ["Ga", 0.2615, 0.41, 0.7931], ["O", 0.2037, 0.9025, 0.8044], ["Ga", 0.8672, 0.9721, 0.6754], ["O", 0.7635, 0.5055, 0.9074], ["O", 0.1493, 0.3886, 0.7605], ["Zr", 0.9297, 0.1375, 0.8347], ["O", 0.1702, 0.8696, 0.9575], ["O", 0.8158, 0.0867, 0.8006], ["O", 0.2708, 0.344, 0.7137], ["O", 0.0583, 0.0897, 0.8056], ["O", 0.513, 0.8581, 0.8213], ["O", 0.5079, 0.994, 0.9615], ["O", 0.8459, 0.2042, 0.646], ["O", 0.8083, 0.6649, 0.8632], ["Ga", 0.0108, 0.9383, 0.7279], ["Zr", 0.2901, 0.7681, 0.8161], ["Ga", 0.9233, 0.5208, 0.8907], ["O", 0.8336, 0.6633, 0.6452], ["Ga", 0.5116, 0.1407, 0.9393], ["O", 0.9145, 0.1242, 0.906], ["O", 0.6779, 0.8078, 0.6471], ["O", 0.6143, 0.3312, 0.759], ["O", 0.0891, 0.3511, 0.8134], ["O", 0.6106, 0.1404, 0.908], ["Ga", 0.6688, 0.2235, 0.7835], ["Ga", 0.793, 0.4731, 0.9448], ["Ga", 0.8228, 0.6387, 0.7086], ["O", 0.9044, 0.6755, 0.8058], ["O", 0.6667, 0.5209, 0.6902], ["O", 0.847, 0.3571, 0.7939], ["O", 0.1689, 0.3554, 0.6445], ["O", 0.6704, 0.4514, 0.8171], ["O", 0.558, 0.1696, 0.8175], ["O", 0.0413, 0.3968, 0.7022], ["Ga", 0.0196, 0.3091, 0.6661], ["O", 0.4537, 0.2467, 0.7009], ["O", 0.3648, 0.1652, 0.9594], ["Ga", 0.9926, 0.6594, 0.6582], ["Ga", 0.1643, 0.0078, 0.6609], ["Ga", 0.8781, 0.0107, 0.9383], ["O", 0.4193, 0.8201, 0.9077], ["O", 0.8747, 0.1693, 0.9592], ["O", 0.8436, 0.8445, 0.9165]]}, "definitions": "The barrier for holes is the channel's valence edge less the insulator's, and that for electrons is the insulator's conduction edge less the channel's. By our own rule, the glass's valence edge passes over one filled level for every 20 anions, which in oxides usually puts it 0.2 to 0.7 eV under the highest, and with nitrogen can put it further. Its conduction edge passes over up to as many empty levels that are spread over fewer than ten atoms.", "run_times": ["r²SCAN and HSE06 on the channel's crystal (4 atoms): 11 s on 16 vCPUs (Intel Xeon).", "melt, quench and vibrations of the glass with PET-MAD, 6 runs (120 atoms): 2,066 to 2,532 s each on 4 vCPUs (AMD EPYC).", "r²SCAN relaxation of the glass in the DFT code, 6 runs (120 atoms): 149 to 357 s each on 16 vCPUs (AMD EPYC, Intel Xeon).", "levels of the glass in the DFT code, once with HSE06 and twice with dielectric-dependent PBE0, 6 runs (120 atoms): 392 to 522 s each on 16 vCPUs (AMD EPYC).", "melt and quench of the insulator on the channel with PET-MAD, 10 runs (302 atoms): 672 to 1,712 s each on 16 vCPUs (AMD EPYC, Intel Xeon).", "r²SCAN relaxation of the stack in the DFT code, 10 runs (392 atoms): 501 to 962 s each on 16 vCPUs (Intel Xeon)."]}